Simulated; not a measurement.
{"formula": "TaBr2F2", "space_group": "Immm", "property": "band gap under pressure", "method": {"name": "r²SCAN+rVV10, from cells of slightly less and more volume with the shape and atoms relaxed, at 0 K", "program": "dft", "known_error": "In our tests of r²SCAN on nine mostly stiff crystals without moments, the gap's dE/d ln V was on average 1.0 eV from the measured one and its dE/dP 7 meV per GPa, though a soft crystal's error per GPa can be many times that."}, "notes": ["Its molecules, chains or layers are only weakly bound to one another, so the modulus, and any slope per GPa, is rough.", "The slopes leave out spin–orbit coupling, which can change them.", "The remaining notes are on the crystal's structure and ground state.", "The gap of a halide in r²SCAN+rVV10 is typically 25 to 35% too narrow, by our tests."], "caution": "Some of these results are doubtful; see the notes after them.", "values": {"gap_slope_with_pressure_meV_per_GPa": -47.9, "gap_slope_with_log_volume_eV": 0.81, "least_direct_gap_slope_with_log_volume_eV": 0.29, "hydrostatic_bulk_modulus_GPa": 17.0}, "structure": {"cell": {"a": 6.923, "b": 7.771, "c": 7.871}, "sites": [["Ta", "4e", 0.2136, 0, 0], ["Br", "4i", 0, 0, 0.2651], ["Br", "4j", 0.5, 0, 0.2245], ["F", "8n", 0.2261, 0.2415, 0]], "relaxed_in": "r²SCAN+rVV10", "starting_structure": "a calculated one from the Open Quantum Materials Database"}, "ground_state": {"method": "r²SCAN+rVV10", "program": "dft", "energy_above_hull_meV_per_atom": 0, "band_gap_eV": 2.24, "band_gap_with_spin_orbit_eV": 2.2, "magnetic_order": "none"}, "notes_on_the_results": {"notes": ["With 2% less and more volume (steps of 0.02 in ln V), and the shape and atoms relaxed, the pressure changes by +0.37 and −0.31 GPa, which is a bulk modulus of 17.0 GPa. Each 1% of volume changes a by 0.08%, b by 0.58% and c by 0.34%.", "The r²SCAN+rVV10 gap changes by −16 meV when squeezed and by +16 meV when stretched, so dE/d ln V is 0.81 eV and dE/dP is −47.9 meV per GPa.", "The least direct gap changes by −6 meV when squeezed and by +6 meV when stretched, so its dE/d ln V is 0.29 eV and its dE/dP is −17.2 meV per GPa.", "A slope of under 1 eV in the volume is within the method's error, so even its sign is unsure."]}, "run_times": {"this_property": ["r²SCAN+rVV10 relaxation in a fixed cell, 8 runs (10 atoms, 192 k-points): from 6 s (1 step) to 12 s (4 steps) on 16 vCPUs (Intel Xeon), summing to 71 s.", "r²SCAN+rVV10 single point with band energies, 3 runs (10 atoms, 45 k-points, bands at 38 k-points): 10 s each on 4 vCPUs (Intel Xeon), summing to 30 s.", "Together these used 21 vCPU-minutes."]}}